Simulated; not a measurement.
{"formula": "MnMoO4", "space_group": "P2/c", "property": "magnetic ordering temperature, exchange couplings and magnons", "method": {"name": "r²SCAN+U (U = 1.7 eV on Mn and 2.7 eV on Mo) fit to collinear orders' energies, with a classical Monte Carlo", "program": "The DFT code and UppASD 6.0.2", "known_error": "On oxides and fluorides with a U it was mostly too low, and came within a quarter of the measured ordering temperature for 7 of 9 in our first test but only 1 of 11 in a second, where it gave 0.1 to 2 times the measured one, and it was far too high for a ferromagnetic iodide."}, "notes": ["The couplings are from the energies of collinear orders, with the relaxed crystal held. 21 runs were made, in cells of up to 24 atoms. The k-meshes have 32 to 72 points.", "The magnons are from linear spin-wave theory without anisotropy.", "The Curie–Weiss temperature is much rougher than an ordering temperature, and can have the wrong sign where couplings compete.", "A coupling's neighbours are the number of such pairs that an atom of its first site has, on average.", "With the same couplings, quantum spins S would have mean-field and Curie–Weiss temperatures (S + 1)/S times as large as these classical ones.", "With a U the couplings and magnons may still be too strong. Classical spins order too low, which can hide that in the temperature.", "The remaining notes are on the crystal's structure and ground state.", "In our tests on oxides of divalent Mn or Ni, the gap in r²SCAN with a U was mostly too narrow, by up to 1.8 eV.", "r²SCAN+U can choose the wrong magnetic order, or give one to a crystal that really has none."], "values": {"neel_temperature_K": null, "mean_field_temperature_K": 40, "curie_weiss_temperature_K": -8.2, "model_keeps_the_order": true, "magnon_bandwidth_meV": 6.9, "fastest_magnon_speed_km_per_s": 2.0, "slowest_magnon_speed_km_per_s": 0.15, "mean_spins_with_what_they_induce_μB": {"Mn": 5.0}, "chief_couplings": [{"pair": "Mn–Mn", "distance_Å": 3.28, "neighbours": 2, "spins": "parallel", "J_meV": 2.58}, {"pair": "Mn–Mn", "distance_Å": 4.38, "neighbours": 2, "spins": "parallel", "J_meV": 0.21}, {"pair": "Mn–Mn", "distance_Å": 4.8, "neighbours": 2, "spins": "opposed", "J_meV": -0.44}, {"pair": "Mn–Mn", "distance_Å": 4.96, "neighbours": 2, "spins": "parallel", "J_meV": -0.77}, {"pair": "Mn–Mn", "distance_Å": 5.8, "neighbours": 2, "spins": "opposed", "J_meV": -1.93}, {"pair": "Mn–Mn", "distance_Å": 6.48, "neighbours": 2, "spins": "opposed", "J_meV": -0.72}]}, "measured": ["Measured on MnMoO4 (C2/m): Curie-Weiss temperature -31 K (single crystal, Curie-Weiss fit above 30 K)."], "structure": {"cell": {"a": 4.804, "b": 5.764, "c": 4.959, "beta": 90.62}, "sites": [["Mn", "2e", 0, 0.1868, 0.25], ["Mo", "2f", 0.5, 0.6864, 0.25], ["O", "4g", 0.2481, 0.1242, 0.6015], ["O", "4g", 0.2874, 0.3967, 0.0542]], "relaxed_in": "r²SCAN+U (U = 1.7 eV on Mn and 2.7 eV on Mo)", "starting_structure": "a calculated one from the Materials Project"}, "ground_state": {"method": "r²SCAN+U", "program": "dft", "energy_above_hull_meV_per_atom": 0, "magnetic_order": "antiferromagnetic"}, "notes_on_the_results": {"notes": ["They are fitted to E = −Σ J e·e over pairs of unit vectors, so a positive J favours parallel spins. There are 7 couplings, out to 6.5 Å, which take in those of longer bonds. Of the couplings, 1 is too small to tell from none, and taken as none. The fit has no separate term for one bond within that reach. The fit misses the energies by 0.23 meV per spin, where those energies span 11 meV per spin. So large a misfit could hide weak couplings that matter, so the results are rough.", "All of one atom's couplings add up to: Mn +10.2 meV. In such a sum each counts as positive where it favours this order. In the model, parallel spins lie 6.2 meV per spin above this order, with the structure held.", "In the model this order is stable against every small turn, so no spiral, canting or other order lies lower.", "In a classical Monte Carlo (UppASD) it orders at 25 K, against 40 K in mean field. In one direction the order has next to no stiffness, so the Monte Carlo's figure depends much on the shape of the sample that was simulated, and isn't given as a value."]}, "run_times": {"this_property": ["r²SCAN+U single point, 17 runs (spin-polarised): from 15 s to 2.3 min (both of those: 24 atoms, 36 k-points) on 4 vCPUs, summing to 14 min.", "r²SCAN+U single point, 4 runs (24 atoms, spin-polarised): from 9 s to 47 s (both of those: 36 k-points) on 16 vCPUs (AMD EPYC), summing to 80 s.", "UppASD, classical Heisenberg Monte Carlo temperature scan with the model's ground state and spin waves (4 spins and 24 couplings per cell, supercells of some thousands of spins): 26 s on 16 vCPUs (AMD EPYC).", "Together these used 82 vCPU-minutes."]}}